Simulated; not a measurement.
{"material": "amorphous Hf₀.₇La₀.₃O₁.₅₉N₀.₁₈ on GaN", "family": "amorphous insulators on GaN and silicon carbide", "design": {"channel": "GaN", "host": "Hf", "guest": "La", "share": 0.3, "nitrogen": 0.1}, "what": "one periodic stack of amorphous Hf₀.₇La₀.₃O₁.₅₉N₀.₁₈ and GaN(0001), with two interfaces", "formula": "Ga120Hf26La11H18N127O67", "method": "Quenched from the melt with the learned potential PET-MAD, and partly relaxed in r²SCAN with the channel's inner planes held. The barriers use this stack's line-up, HSE06 edges for the channel, and dielectric-dependent PBE0 edges for the vibrating glass. The channel is two mirrored halves, whose backs are capped with hydrogen and face each other across a gap.", "check_against_measurements": {"summary": "Barriers for holes were compared with 18 photoemission values from three groups, mostly of simple oxides on GaN. A change of insulator within one group's values was 0.63 eV off, against 1.03 eV for predicting no change, but among the metal oxides alone it was hardly better than predicting no change. Barriers for electrons failed the same check (1.6 eV off, no better than no change), and oxynitrides, the interface's own dipole and the other properties are unchecked.", "properties": {"barrier for holes": {"bar": "missed, with an error in a change of 0.63 eV, where 0.5 was allowed and predicting no change gives 1.03", "least_change_taken_as_resolved": "0.65 eV"}}, "failed": {"barrier for electrons": "an error in a change of 1.63 eV, against a bar of 0.50 and 1.60 for predicting no change"}}, "known_limit": "Against 12 measured cases on GaN and SiC, ten of this method's conduction edges were within about 0.8 eV, as often high as low. MgO's was about 3 eV too low, and that of an oxide of Al and Ti 1.5 eV too high. So a change in the barrier for electrons between insulators was no better than predicting none.", "caveats": ["By our own rule, a cell is partly crystallised if its cations' strongest Bragg peak is over half a perfect crystal's. Glassy ones have 0.15 to 0.4 of it, and some lie between.", "The hybrid's gaps of these glasses can miss those of real films by about 2 eV either way. Silica's is 9.9 eV against a measured 8.9 (Afanas'ev and Stesmans, 2000), and MgO's barriers on GaN are 2.3 eV for holes and 0.1 for electrons, against a measured 1.2 and 2.8 (Supardan and colleagues, 2019)."], "against_photoemission": "This very pair wasn't compared. In the check's HfO₂ on GaN, the barrier for holes is 0.31 eV above the median of 2 series of measurements (whose values span 1.3 eV). Nitrogen moves the valence edge, and this design may miss by another amount.", "quench_ps": 13.8, "partly_crystallised": false, "strongest_bragg_peak_of_the_cations": 0.292, "barriers_ev": {"electrons": 1.854, "holes": 0.085}, "r2scan_gap_at_one_k_point_ev": 1.748, "largest_force_left_ev_angstrom": 0.047, "structure_from_learned_potential": {"lattice_angstrom": [[9.567, 5.524, 0.0], [-9.567, 5.524, 0.0], [0.0, 0.0, 45.206]], "sites_fractional": [["Ga", 0.9999, 0.5045, 0.6203], ["Ga", 0.1657, 0.8344, 0.6203], ["Ga", 0.001, 0.0005, 0.6189], ["Ga", 0.1672, 0.3368, 0.6127], ["Ga", 0.3292, 0.6696, 0.6211], ["Ga", 0.3378, 0.1734, 0.6206], ["Ga", 0.5022, 0.509, 0.6225], ["Ga", 0.6716, 0.8394, 0.6217], ["Ga", 0.5036, 0.0029, 0.6191], ["Ga", 0.6674, 0.3385, 0.6185], ["Ga", 0.8322, 0.6678, 0.62], ["Ga", 0.8333, 0.1691, 0.6183], ["N", 0.1666, 0.6697, 0.6054], ["N", 0.3346, 0.0038, 0.6065], ["N", 0.1686, 0.1695, 0.6064], ["N", 0.3341, 0.5047, 0.6066], ["N", 0.501, 0.8333, 0.6072], ["N", 0.5003, 0.3415, 0.6065], ["N", 0.6669, 0.6718, 0.6067], ["N", 0.8358, 0.0035, 0.6056], ["N", 0.6679, 0.1706, 0.6051], ["N", 0.8345, 0.5032, 0.6056], ["N", 0.0004, 0.835, 0.6055], ["N", 0.0002, 0.3367, 0.6057], ["Ga", 0.1669, 0.6673, 0.5629], ["Ga", 0.3332, 1.0, 0.5633], ["Ga", 0.1671, 0.1652, 0.5622], ["Ga", 0.336, 0.5029, 0.5626], ["Ga", 0.5005, 0.8332, 0.5636], ["Ga", 0.5, 0.3348, 0.5633], ["Ga", 0.6669, 0.6675, 0.5636], ["Ga", 0.833, 0.9995, 0.5628], ["Ga", 0.6663, 0.167, 0.5624], ["Ga", 0.8337, 0.5009, 0.5628], ["Ga", 0.0, 0.8327, 0.5628], ["Ga", 0.9985, 0.334, 0.562], ["N", 0.0, 0.5, 0.549], ["N", 0.1667, 0.8333, 0.549], ["N", 0.0, 0.0, 0.549], ["N", 0.1667, 0.3333, 0.549], ["N", 0.3333, 0.6667, 0.549], ["N", 0.3333, 0.1667, 0.549], ["N", 0.5, 0.5, 0.549], ["N", 0.6667, 0.8333, 0.549], ["N", 0.5, 0.0, 0.549], ["N", 0.6667, 0.3333, 0.549], ["N", 0.8333, 0.6667, 0.549], ["N", 0.8333, 0.1667, 0.549], ["Ga", 0.0, 0.5, 0.5058], ["Ga", 0.1667, 0.8333, 0.5058], ["Ga", 0.0, 0.0, 0.5058], ["Ga", 0.1667, 0.3333, 0.5058], ["Ga", 0.3333, 0.6667, 0.5058], ["Ga", 0.3333, 0.1667, 0.5058], ["Ga", 0.5, 0.5, 0.5058], ["Ga", 0.6667, 0.8333, 0.5058], ["Ga", 0.5, 0.0, 0.5058], ["Ga", 0.6667, 0.3333, 0.5058], ["Ga", 0.8333, 0.6667, 0.5058], ["Ga", 0.8333, 0.1667, 0.5058], ["N", 0.1667, 0.6667, 0.4916], ["N", 0.3333, 1.0, 0.4916], ["N", 0.1667, 0.1667, 0.4916], ["N", 0.3333, 0.5, 0.4916], ["N", 0.5, 0.8333, 0.4916], ["N", 0.5, 0.3333, 0.4916], ["N", 0.6667, 0.6667, 0.4916], ["N", 0.8333, 1.0, 0.4916], ["N", 0.6667, 0.1667, 0.4916], ["N", 0.8333, 0.5, 0.4916], ["N", 0.0, 0.8333, 0.4916], ["N", 1.0, 0.3333, 0.4916], ["Ga", 0.1667, 0.6667, 0.4483], ["Ga", 0.3333, 1.0, 0.4483], ["Ga", 0.1667, 0.1667, 0.4483], ["Ga", 0.3333, 0.5, 0.4483], ["Ga", 0.5, 0.8333, 0.4483], ["Ga", 0.5, 0.3333, 0.4483], ["Ga", 0.6667, 0.6667, 0.4483], ["Ga", 0.8333, 1.0, 0.4483], ["Ga", 0.6667, 0.1667, 0.4483], ["Ga", 0.8333, 0.5, 0.4483], ["Ga", 0.0, 0.8333, 0.4483], ["Ga", 1.0, 0.3333, 0.4483], ["N", 0.0, 0.5, 0.4341], ["N", 0.1667, 0.8333, 0.4341], ["N", 0.0, 0.0, 0.4341], ["N", 0.1667, 0.3333, 0.4341], ["N", 0.3333, 0.6667, 0.4341], ["N", 0.3333, 0.1667, 0.4341], ["N", 0.5, 0.5, 0.4341], ["N", 0.6667, 0.8333, 0.4341], ["N", 0.5, 0.0, 0.4341], ["N", 0.6667, 0.3333, 0.4341], ["N", 0.8333, 0.6667, 0.4341], ["N", 0.8333, 0.1667, 0.4341], ["Ga", 0.0, 0.5, 0.3909], ["Ga", 0.1667, 0.8333, 0.3909], ["Ga", 0.0, 0.0, 0.3909], ["Ga", 0.1667, 0.3333, 0.3909], ["Ga", 0.3333, 0.6667, 0.3909], ["Ga", 0.3333, 0.1667, 0.3909], ["Ga", 0.5, 0.5, 0.3909], ["Ga", 0.6667, 0.8333, 0.3909], ["Ga", 0.5, 0.0, 0.3909], ["Ga", 0.6667, 0.3333, 0.3909], ["Ga", 0.8333, 0.6667, 0.3909], ["Ga", 0.8333, 0.1667, 0.3909], ["N", 0.1667, 0.6667, 0.3767], ["N", 0.3333, 1.0, 0.3767], ["N", 0.1667, 0.1667, 0.3767], ["N", 0.3333, 0.5, 0.3767], ["N", 0.5, 0.8333, 0.3767], ["N", 0.5, 0.3333, 0.3767], ["N", 0.6667, 0.6667, 0.3767], ["N", 0.8333, 1.0, 0.3767], ["N", 0.6667, 0.1667, 0.3767], ["N", 0.8333, 0.5, 0.3767], ["N", 0.0, 0.8333, 0.3767], ["N", 1.0, 0.3333, 0.3767], ["H", 0.3333, 1.0, 0.3541], ["H", 0.1667, 0.1667, 0.3541], ["H", 0.3333, 0.5, 0.3541], ["H", 0.5, 0.8333, 0.3541], ["H", 0.6667, 0.6667, 0.3541], ["H", 0.6667, 0.1667, 0.3541], ["H", 0.8333, 0.5, 0.3541], ["H", 0.0, 0.8333, 0.3541], ["H", 1.0, 0.3333, 0.3541], ["Ga", 0.9986, 0.4906, 0.9964], ["Ga", 0.1654, 0.8364, 0.9978], ["Ga", 0.9917, 0.9903, 0.0012], ["Ga", 0.1631, 0.3249, 0.9995], ["Ga", 0.3294, 0.6618, 0.0007], ["Ga", 0.3344, 0.1655, 0.0093], ["Ga", 0.4986, 0.5002, 0.0039], ["Ga", 0.6639, 0.8315, 0.9974], ["Ga", 0.5011, 0.9976, 0.0005], ["Ga", 0.6639, 0.3273, 0.0013], ["Ga", 0.8264, 0.6574, 0.9985], ["Ga", 0.8313, 0.1636, 0.0008], ["N", 0.162, 0.6652, 0.012], ["N", 0.3339, 0.9973, 0.0145], ["N", 0.1621, 0.1574, 0.0147], ["N", 0.3275, 0.4943, 0.0151], ["N", 0.4973, 0.8287, 0.0142], ["N", 0.4992, 0.333, 0.0166], ["N", 0.6679, 0.6674, 0.0143], ["N", 0.8293, 0.9966, 0.0143], ["N", 0.6652, 0.1622, 0.0155], ["N", 0.8345, 0.4967, 0.0128], ["N", 0.994, 0.8239, 0.0135], ["N", 0.9995, 0.3295, 0.0143], ["Ga", 0.1653, 0.6659, 0.0562], ["Ga", 0.3334, 0.997, 0.0584], ["Ga", 0.1641, 0.166, 0.0586], ["Ga", 0.332, 0.4995, 0.0579], ["Ga", 0.5004, 0.8324, 0.0572], ["Ga", 0.502, 0.3349, 0.0595], ["Ga", 0.6685, 0.6685, 0.0574], ["Ga", 0.832, 0.9994, 0.0573], ["Ga", 0.6668, 0.1659, 0.058], ["Ga", 0.8349, 0.5006, 0.0566], ["Ga", 0.9992, 0.8313, 0.057], ["Ga", 0.9997, 0.3336, 0.0572], ["N", 0.0, 0.5, 0.0716], ["N", 0.1667, 0.8333, 0.0716], ["N", 0.0, 0.0, 0.0716], ["N", 0.1667, 0.3333, 0.0716], ["N", 0.3333, 0.6667, 0.0716], ["N", 0.3333, 0.1667, 0.0716], ["N", 0.5, 0.5, 0.0716], ["N", 0.6667, 0.8333, 0.0716], ["N", 0.5, 0.0, 0.0716], ["N", 0.6667, 0.3333, 0.0716], ["N", 0.8333, 0.6667, 0.0716], ["N", 0.8333, 0.1667, 0.0716], ["Ga", 0.0, 0.5, 0.1149], ["Ga", 0.1667, 0.8333, 0.1149], ["Ga", 0.0, 0.0, 0.1149], ["Ga", 0.1667, 0.3333, 0.1149], ["Ga", 0.3333, 0.6667, 0.1149], ["Ga", 0.3333, 0.1667, 0.1149], ["Ga", 0.5, 0.5, 0.1149], ["Ga", 0.6667, 0.8333, 0.1149], ["Ga", 0.5, 0.0, 0.1149], ["Ga", 0.6667, 0.3333, 0.1149], ["Ga", 0.8333, 0.6667, 0.1149], ["Ga", 0.8333, 0.1667, 0.1149], ["N", 0.1667, 0.6667, 0.1291], ["N", 0.3333, 1.0, 0.1291], ["N", 0.1667, 0.1667, 0.1291], ["N", 0.3333, 0.5, 0.1291], ["N", 0.5, 0.8333, 0.1291], ["N", 0.5, 0.3333, 0.1291], ["N", 0.6667, 0.6667, 0.1291], ["N", 0.8333, 1.0, 0.1291], ["N", 0.6667, 0.1667, 0.1291], ["N", 0.8333, 0.5, 0.1291], ["N", 0.0, 0.8333, 0.1291], ["N", 1.0, 0.3333, 0.1291], ["Ga", 0.1667, 0.6667, 0.1724], ["Ga", 0.3333, 1.0, 0.1724], ["Ga", 0.1667, 0.1667, 0.1724], ["Ga", 0.3333, 0.5, 0.1724], ["Ga", 0.5, 0.8333, 0.1724], ["Ga", 0.5, 0.3333, 0.1724], ["Ga", 0.6667, 0.6667, 0.1724], ["Ga", 0.8333, 1.0, 0.1724], ["Ga", 0.6667, 0.1667, 0.1724], ["Ga", 0.8333, 0.5, 0.1724], ["Ga", 0.0, 0.8333, 0.1724], ["Ga", 1.0, 0.3333, 0.1724], ["N", 0.0, 0.5, 0.1865], ["N", 0.1667, 0.8333, 0.1865], ["N", 0.0, 0.0, 0.1865], ["N", 0.1667, 0.3333, 0.1865], ["N", 0.3333, 0.6667, 0.1865], ["N", 0.3333, 0.1667, 0.1865], ["N", 0.5, 0.5, 0.1865], ["N", 0.6667, 0.8333, 0.1865], ["N", 0.5, 0.0, 0.1865], ["N", 0.6667, 0.3333, 0.1865], ["N", 0.8333, 0.6667, 0.1865], ["N", 0.8333, 0.1667, 0.1865], ["Ga", 0.0, 0.5, 0.2298], ["Ga", 0.1667, 0.8333, 0.2298], ["Ga", 0.0, 0.0, 0.2298], ["Ga", 0.1667, 0.3333, 0.2298], ["Ga", 0.3333, 0.6667, 0.2298], ["Ga", 0.3333, 0.1667, 0.2298], ["Ga", 0.5, 0.5, 0.2298], ["Ga", 0.6667, 0.8333, 0.2298], ["Ga", 0.5, 0.0, 0.2298], ["Ga", 0.6667, 0.3333, 0.2298], ["Ga", 0.8333, 0.6667, 0.2298], ["Ga", 0.8333, 0.1667, 0.2298], ["N", 0.1667, 0.6667, 0.244], ["N", 0.3333, 1.0, 0.244], ["N", 0.1667, 0.1667, 0.244], ["N", 0.3333, 0.5, 0.244], ["N", 0.5, 0.8333, 0.244], ["N", 0.5, 0.3333, 0.244], ["N", 0.6667, 0.6667, 0.244], ["N", 0.8333, 1.0, 0.244], ["N", 0.6667, 0.1667, 0.244], ["N", 0.8333, 0.5, 0.244], ["N", 0.0, 0.8333, 0.244], ["N", 1.0, 0.3333, 0.244], ["H", 0.3333, 1.0, 0.2665], ["H", 0.1667, 0.1667, 0.2665], ["H", 0.3333, 0.5, 0.2665], ["H", 0.5, 0.8333, 0.2665], ["H", 0.6667, 0.6667, 0.2665], ["H", 0.6667, 0.1667, 0.2665], ["H", 0.8333, 0.5, 0.2665], ["H", 0.0, 0.8333, 0.2665], ["H", 1.0, 0.3333, 0.2665], ["La", 0.409, 0.9399, 0.8695], ["La", 0.1023, 0.6824, 0.9273], ["O", 0.6667, 0.3371, 0.659], ["O", 0.091, 0.3395, 0.7629], ["Hf", 0.8223, 0.823, 0.9361], ["O", 0.6753, 0.5873, 0.734], ["O", 0.9353, 0.9981, 0.7678], ["O", 0.6244, 0.2954, 0.9068], ["Hf", 0.4928, 0.8254, 0.9344], ["Hf", 0.948, 0.2989, 0.7277], ["La", 0.4981, 0.7678, 0.8125], ["O", 0.5564, 0.2124, 0.8515], ["La", 0.506, 0.2085, 0.8035], ["Hf", 0.9698, 0.3462, 0.8032], ["Hf", 0.0353, 0.9641, 0.8024], ["O", 0.5991, 0.0006, 0.9065], ["N", 0.8909, 0.7374, 0.7828], ["O", 0.8379, 0.2525, 0.9037], ["La", 0.4986, 0.7272, 0.6943], ["O", 0.4978, 0.4223, 0.8028], ["O", 0.6182, 0.507, 0.8887], ["O", 0.7685, 0.8236, 0.8926], ["O", 0.8555, 0.6081, 0.844], ["O", 0.391, 0.5404, 0.8519], ["Hf", 0.6759, 0.038, 0.7597], ["O", 0.5133, 0.9949, 0.9596], ["O", 0.793, 0.6374, 0.9536], ["O", 0.289, 0.7516, 0.7699], ["O", 0.8353, 0.6753, 0.6603], ["O", 0.3195, 0.7747, 0.9062], ["O", 0.4755, 0.6469, 0.9132], ["O", 0.3747, 0.9416, 0.8168], ["Hf", 0.4876, 0.5054, 0.7597], ["O", 0.0154, 0.5098, 0.66], ["O", 0.999, 0.8244, 0.9033], ["O", 0.3414, 0.5235, 0.7891], ["O", 0.8306, 0.1672, 0.6591], ["N", 0.1651, 0.3031, 0.9585], ["O", 0.0083, 0.4714, 0.9554], ["Hf", 0.1841, 0.7758, 0.8093], ["O", 0.6274, 0.6841, 0.7833], ["La", 0.1705, 0.1644, 0.7425], ["Hf", 0.2325, 0.5512, 0.7562], ["Hf", 0.4517, 0.2696, 0.8816], ["O", 0.0167, 0.703, 0.7127], ["O", 0.4138, 0.3126, 0.7427], ["O", 0.7632, 0.1016, 0.7142], ["La", 0.8776, 0.5432, 0.7507], ["N", 0.1159, 0.3719, 0.8342], ["O", 0.4983, 0.4954, 0.9632], ["O", 0.6739, 0.9793, 0.7993], ["La", 0.802, 0.3973, 0.8682], ["O", 0.5642, 0.8414, 0.8597], ["O", 0.5149, 0.0198, 0.66], ["Hf", 0.1459, 0.6548, 0.686], ["N", 0.1625, 0.8353, 0.6622], ["O", 0.3323, 0.8301, 0.7094], ["O", 0.8337, 0.2408, 0.7662], ["Hf", 0.343, 0.0129, 0.6808], ["O", 0.0312, 0.1977, 0.7068], ["Hf", 0.7858, 0.8024, 0.7534], ["Hf", 0.2902, 0.3618, 0.8209], ["O", 0.9392, 0.9703, 0.8403], ["N", 0.6372, 0.3109, 0.9612], ["O", 0.9751, 0.965, 0.9606], ["O", 0.0361, 0.5495, 0.8805], ["O", 0.5109, 0.1576, 0.7055], ["O", 0.9989, 0.9965, 0.6601], ["Hf", 0.3305, 0.4728, 0.9384], ["N", 0.3769, 0.5513, 0.7297], ["O", 0.8087, 0.3575, 0.7125], ["O", 0.3305, 0.2523, 0.8486], ["O", 0.6946, 0.8714, 0.6625], ["O", 0.827, 0.2538, 0.8339], ["Hf", 0.0024, 0.2867, 0.932], ["O", 0.2264, 0.0043, 0.7173], ["O", 0.5047, 0.0551, 0.7607], ["O", 0.3305, 0.0758, 0.8955], ["Hf", 0.8628, 0.0282, 0.6847], ["O", 0.0469, 0.5468, 0.7908], ["La", 0.5338, 0.3907, 0.6937], ["O", 0.8285, 0.1778, 0.9596], ["Hf", 0.3139, 0.9228, 0.7466], ["O", 0.3357, 0.6518, 0.9594], ["O", 0.1754, 0.8746, 0.9581], ["O", 0.1806, 0.4361, 0.9067], ["Hf", 0.9121, 0.7962, 0.8628], ["O", 0.6368, 0.8571, 0.7405], ["Hf", 0.6139, 0.4447, 0.9365], ["La", 0.8086, 0.0566, 0.8708], ["O", 0.9889, 0.1193, 0.9089], ["O", 0.7301, 0.4238, 0.7914], ["Hf", 0.1917, 0.5243, 0.8656], ["O", 0.3909, 0.3337, 0.9194], ["O", 0.2591, 0.697, 0.8394], ["O", 0.1813, 0.9275, 0.7771], ["O", 0.1908, 0.1722, 0.7962], ["Hf", 0.9823, 0.8171, 0.6834], ["Hf", 0.6674, 0.1719, 0.9353], ["Hf", 0.6842, 0.1982, 0.684], ["O", 0.4968, 0.5295, 0.6627], ["Hf", 0.729, 0.594, 0.8091], ["O", 0.0879, 0.5113, 0.7227], ["Hf", 0.5714, 0.6599, 0.8752], ["La", 0.1698, 0.0776, 0.929], ["N", 0.6658, 0.8328, 0.9556], ["O", 0.0896, 0.8551, 0.8345], ["O", 0.3439, 0.1761, 0.6614], ["O", 0.7023, 0.7127, 0.84], ["O", 0.8776, 0.8819, 0.7116], ["O", 0.3122, 0.6666, 0.6618]]}, "structure_after_r2scan": {"lattice_angstrom": [[9.567, 5.524, 0.0], [-9.567, 5.524, 0.0], [0.0, 0.0, 45.206]], "sites_fractional": [["Ga", 0.0013, 0.5046, 0.6207], ["Ga", 0.1672, 0.8343, 0.6207], ["Ga", 0.0023, 0.0003, 0.6193], ["Ga", 0.1683, 0.3368, 0.6135], ["Ga", 0.3305, 0.669, 0.6215], ["Ga", 0.3391, 0.1733, 0.6208], ["Ga", 0.5033, 0.5081, 0.623], ["Ga", 0.6728, 0.8393, 0.6222], ["Ga", 0.5049, 0.0027, 0.6195], ["Ga", 0.6688, 0.3384, 0.6192], ["Ga", 0.8337, 0.6679, 0.6207], ["Ga", 0.8348, 0.1689, 0.6187], ["N", 0.1681, 0.6694, 0.6055], ["N", 0.3364, 0.0041, 0.6065], ["N", 0.1697, 0.1696, 0.6065], ["N", 0.3354, 0.5042, 0.6068], ["N", 0.5024, 0.8333, 0.6073], ["N", 0.5019, 0.3413, 0.6066], ["N", 0.6683, 0.6716, 0.607], ["N", 0.837, 0.0033, 0.6058], ["N", 0.6694, 0.1707, 0.6054], ["N", 0.8357, 0.5033, 0.6059], ["N", 0.0014, 0.8349, 0.6057], ["N", 0.0014, 0.3367, 0.6058], ["Ga", 0.167, 0.6674, 0.5632], ["Ga", 0.3335, 1.0, 0.5635], ["Ga", 0.1672, 0.1654, 0.5625], ["Ga", 0.3361, 0.5028, 0.5629], ["Ga", 0.5007, 0.8332, 0.5639], ["Ga", 0.5003, 0.3349, 0.5636], ["Ga", 0.6672, 0.6676, 0.564], ["Ga", 0.8331, 0.9994, 0.5631], ["Ga", 0.6665, 0.1672, 0.5628], ["Ga", 0.8338, 0.501, 0.5632], ["Ga", 0.0001, 0.8326, 0.5631], ["Ga", 0.9987, 0.3341, 0.5623], ["N", 0.0, 0.5, 0.549], ["N", 0.1667, 0.8333, 0.549], ["N", 0.0, 0.0, 0.549], ["N", 0.1667, 0.3333, 0.549], ["N", 0.3333, 0.6667, 0.549], ["N", 0.3333, 0.1667, 0.549], ["N", 0.5, 0.5, 0.549], ["N", 0.6667, 0.8333, 0.549], ["N", 0.5, 0.0, 0.549], ["N", 0.6667, 0.3333, 0.549], ["N", 0.8333, 0.6667, 0.549], ["N", 0.8333, 0.1667, 0.549], ["Ga", 0.0, 0.5, 0.5058], ["Ga", 0.1667, 0.8333, 0.5058], ["Ga", 0.0, 0.0, 0.5058], ["Ga", 0.1667, 0.3333, 0.5058], ["Ga", 0.3333, 0.6667, 0.5058], ["Ga", 0.3333, 0.1667, 0.5058], ["Ga", 0.5, 0.5, 0.5058], ["Ga", 0.6667, 0.8333, 0.5058], ["Ga", 0.5, 0.0, 0.5058], ["Ga", 0.6667, 0.3333, 0.5058], ["Ga", 0.8333, 0.6667, 0.5058], ["Ga", 0.8333, 0.1667, 0.5058], ["N", 0.1667, 0.6667, 0.4916], ["N", 0.3333, 1.0, 0.4916], ["N", 0.1667, 0.1667, 0.4916], ["N", 0.3333, 0.5, 0.4916], ["N", 0.5, 0.8333, 0.4916], ["N", 0.5, 0.3333, 0.4916], ["N", 0.6667, 0.6667, 0.4916], ["N", 0.8333, 1.0, 0.4916], ["N", 0.6667, 0.1667, 0.4916], ["N", 0.8333, 0.5, 0.4916], ["N", 0.0, 0.8333, 0.4916], ["N", 1.0, 0.3333, 0.4916], ["Ga", 0.1667, 0.6667, 0.4483], ["Ga", 0.3333, 1.0, 0.4483], ["Ga", 0.1667, 0.1667, 0.4483], ["Ga", 0.3333, 0.5, 0.4483], ["Ga", 0.5, 0.8333, 0.4483], ["Ga", 0.5, 0.3333, 0.4483], ["Ga", 0.6667, 0.6667, 0.4483], ["Ga", 0.8333, 1.0, 0.4483], ["Ga", 0.6667, 0.1667, 0.4483], ["Ga", 0.8333, 0.5, 0.4483], ["Ga", 0.0, 0.8333, 0.4483], ["Ga", 1.0, 0.3333, 0.4483], ["N", 0.0, 0.5, 0.4341], ["N", 0.1667, 0.8333, 0.4341], ["N", 0.0, 0.0, 0.4341], ["N", 0.1667, 0.3333, 0.4341], ["N", 0.3333, 0.6667, 0.4341], ["N", 0.3333, 0.1667, 0.4341], ["N", 0.5, 0.5, 0.4341], ["N", 0.6667, 0.8333, 0.4341], ["N", 0.5, 0.0, 0.4341], ["N", 0.6667, 0.3333, 0.4341], ["N", 0.8333, 0.6667, 0.4341], ["N", 0.8333, 0.1667, 0.4341], ["Ga", 0.0, 0.5, 0.3909], ["Ga", 0.1667, 0.8333, 0.3909], ["Ga", 0.0, 0.0, 0.3909], ["Ga", 0.1667, 0.3333, 0.3909], ["Ga", 0.3333, 0.6667, 0.3909], ["Ga", 0.3333, 0.1667, 0.3909], ["Ga", 0.5, 0.5, 0.3909], ["Ga", 0.6667, 0.8333, 0.3909], ["Ga", 0.5, 0.0, 0.3909], ["Ga", 0.6667, 0.3333, 0.3909], ["Ga", 0.8333, 0.6667, 0.3909], ["Ga", 0.8333, 0.1667, 0.3909], ["N", 0.1667, 0.6667, 0.3767], ["N", 0.3333, 1.0, 0.3767], ["N", 0.1667, 0.1667, 0.3767], ["N", 0.3333, 0.5, 0.3767], ["N", 0.5, 0.8333, 0.3767], ["N", 0.5, 0.3333, 0.3767], ["N", 0.6667, 0.6667, 0.3767], ["N", 0.8333, 1.0, 0.3767], ["N", 0.6667, 0.1667, 0.3767], ["N", 0.8333, 0.5, 0.3767], ["N", 0.0, 0.8333, 0.3767], ["N", 1.0, 0.3333, 0.3767], ["H", 0.3333, 1.0, 0.3541], ["H", 0.1667, 0.1667, 0.3541], ["H", 0.3333, 0.5, 0.3541], ["H", 0.5, 0.8333, 0.3541], ["H", 0.6667, 0.6667, 0.3541], ["H", 0.6667, 0.1667, 0.3541], ["H", 0.8333, 0.5, 0.3541], ["H", 0.0, 0.8333, 0.3541], ["H", 1.0, 0.3333, 0.3541], ["Ga", 0.9987, 0.4914, 0.9965], ["Ga", 0.1653, 0.8365, 0.9979], ["Ga", 0.9924, 0.9909, 0.0012], ["Ga", 0.1629, 0.3254, 0.9994], ["Ga", 0.3299, 0.6623, 0.0006], ["Ga", 0.3353, 0.1664, 0.0086], ["Ga", 0.4987, 0.5009, 0.0039], ["Ga", 0.6644, 0.8322, 0.9972], ["Ga", 0.5015, 0.9979, 0.0004], ["Ga", 0.6635, 0.3277, 0.001], ["Ga", 0.8264, 0.6581, 0.9982], ["Ga", 0.8315, 0.1647, 0.0006], ["N", 0.1626, 0.6656, 0.0123], ["N", 0.3344, 0.9979, 0.0146], ["N", 0.1626, 0.1578, 0.0148], ["N", 0.3278, 0.495, 0.0151], ["N", 0.4978, 0.8293, 0.0142], ["N", 0.4994, 0.3339, 0.0167], ["N", 0.6684, 0.668, 0.0144], ["N", 0.8301, 0.9978, 0.0143], ["N", 0.6654, 0.1627, 0.0155], ["N", 0.8342, 0.4972, 0.0128], ["N", 0.9941, 0.8242, 0.0138], ["N", 0.9995, 0.3302, 0.0143], ["Ga", 0.1653, 0.666, 0.056], ["Ga", 0.3335, 0.9973, 0.0581], ["Ga", 0.1642, 0.1659, 0.0583], ["Ga", 0.3319, 0.4995, 0.0577], ["Ga", 0.5004, 0.8325, 0.057], ["Ga", 0.5018, 0.335, 0.0592], ["Ga", 0.6687, 0.6687, 0.0572], ["Ga", 0.8319, 0.9996, 0.0571], ["Ga", 0.6668, 0.166, 0.0578], ["Ga", 0.8349, 0.5008, 0.0564], ["Ga", 0.9989, 0.8311, 0.0568], ["Ga", 0.9997, 0.3336, 0.057], ["N", 0.0, 0.5, 0.0716], ["N", 0.1667, 0.8333, 0.0716], ["N", 0.0, 0.0, 0.0716], ["N", 0.1667, 0.3333, 0.0716], ["N", 0.3333, 0.6667, 0.0716], ["N", 0.3333, 0.1667, 0.0716], ["N", 0.5, 0.5, 0.0716], ["N", 0.6667, 0.8333, 0.0716], ["N", 0.5, 0.0, 0.0716], ["N", 0.6667, 0.3333, 0.0716], ["N", 0.8333, 0.6667, 0.0716], ["N", 0.8333, 0.1667, 0.0716], ["Ga", 0.0, 0.5, 0.1149], ["Ga", 0.1667, 0.8333, 0.1149], ["Ga", 0.0, 0.0, 0.1149], ["Ga", 0.1667, 0.3333, 0.1149], ["Ga", 0.3333, 0.6667, 0.1149], ["Ga", 0.3333, 0.1667, 0.1149], ["Ga", 0.5, 0.5, 0.1149], ["Ga", 0.6667, 0.8333, 0.1149], ["Ga", 0.5, 0.0, 0.1149], ["Ga", 0.6667, 0.3333, 0.1149], ["Ga", 0.8333, 0.6667, 0.1149], ["Ga", 0.8333, 0.1667, 0.1149], ["N", 0.1667, 0.6667, 0.1291], ["N", 0.3333, 1.0, 0.1291], ["N", 0.1667, 0.1667, 0.1291], ["N", 0.3333, 0.5, 0.1291], ["N", 0.5, 0.8333, 0.1291], ["N", 0.5, 0.3333, 0.1291], ["N", 0.6667, 0.6667, 0.1291], ["N", 0.8333, 1.0, 0.1291], ["N", 0.6667, 0.1667, 0.1291], ["N", 0.8333, 0.5, 0.1291], ["N", 0.0, 0.8333, 0.1291], ["N", 1.0, 0.3333, 0.1291], ["Ga", 0.1667, 0.6667, 0.1724], ["Ga", 0.3333, 1.0, 0.1724], ["Ga", 0.1667, 0.1667, 0.1724], ["Ga", 0.3333, 0.5, 0.1724], ["Ga", 0.5, 0.8333, 0.1724], ["Ga", 0.5, 0.3333, 0.1724], ["Ga", 0.6667, 0.6667, 0.1724], ["Ga", 0.8333, 1.0, 0.1724], ["Ga", 0.6667, 0.1667, 0.1724], ["Ga", 0.8333, 0.5, 0.1724], ["Ga", 0.0, 0.8333, 0.1724], ["Ga", 1.0, 0.3333, 0.1724], ["N", 0.0, 0.5, 0.1865], ["N", 0.1667, 0.8333, 0.1865], ["N", 0.0, 0.0, 0.1865], ["N", 0.1667, 0.3333, 0.1865], ["N", 0.3333, 0.6667, 0.1865], ["N", 0.3333, 0.1667, 0.1865], ["N", 0.5, 0.5, 0.1865], ["N", 0.6667, 0.8333, 0.1865], ["N", 0.5, 0.0, 0.1865], ["N", 0.6667, 0.3333, 0.1865], ["N", 0.8333, 0.6667, 0.1865], ["N", 0.8333, 0.1667, 0.1865], ["Ga", 0.0, 0.5, 0.2298], ["Ga", 0.1667, 0.8333, 0.2298], ["Ga", 0.0, 0.0, 0.2298], ["Ga", 0.1667, 0.3333, 0.2298], ["Ga", 0.3333, 0.6667, 0.2298], ["Ga", 0.3333, 0.1667, 0.2298], ["Ga", 0.5, 0.5, 0.2298], ["Ga", 0.6667, 0.8333, 0.2298], ["Ga", 0.5, 0.0, 0.2298], ["Ga", 0.6667, 0.3333, 0.2298], ["Ga", 0.8333, 0.6667, 0.2298], ["Ga", 0.8333, 0.1667, 0.2298], ["N", 0.1667, 0.6667, 0.244], ["N", 0.3333, 1.0, 0.244], ["N", 0.1667, 0.1667, 0.244], ["N", 0.3333, 0.5, 0.244], ["N", 0.5, 0.8333, 0.244], ["N", 0.5, 0.3333, 0.244], ["N", 0.6667, 0.6667, 0.244], ["N", 0.8333, 1.0, 0.244], ["N", 0.6667, 0.1667, 0.244], ["N", 0.8333, 0.5, 0.244], ["N", 0.0, 0.8333, 0.244], ["N", 1.0, 0.3333, 0.244], ["H", 0.3333, 1.0, 0.2665], ["H", 0.1667, 0.1667, 0.2665], ["H", 0.3333, 0.5, 0.2665], ["H", 0.5, 0.8333, 0.2665], ["H", 0.6667, 0.6667, 0.2665], ["H", 0.6667, 0.1667, 0.2665], ["H", 0.8333, 0.5, 0.2665], ["H", 0.0, 0.8333, 0.2665], ["H", 1.0, 0.3333, 0.2665], ["La", 0.4045, 0.9374, 0.8689], ["La", 0.0995, 0.6802, 0.9269], ["O", 0.6688, 0.3366, 0.6596], ["O", 0.0917, 0.3369, 0.7632], ["Hf", 0.8226, 0.825, 0.9358], ["O", 0.6746, 0.5839, 0.734], ["O", 0.9355, 0.9968, 0.7686], ["O", 0.6241, 0.2949, 0.9069], ["Hf", 0.4901, 0.8234, 0.9341], ["Hf", 0.9516, 0.298, 0.7277], ["La", 0.4961, 0.7662, 0.8123], ["O", 0.5467, 0.2174, 0.8499], ["La", 0.5077, 0.2068, 0.8008], ["Hf", 0.9684, 0.3449, 0.8033], ["Hf", 0.0365, 0.9631, 0.803], ["O", 0.5948, 0.9982, 0.9063], ["N", 0.8932, 0.7358, 0.7836], ["O", 0.8361, 0.2492, 0.9035], ["La", 0.5013, 0.7245, 0.6949], ["O", 0.4968, 0.4204, 0.8056], ["O", 0.6165, 0.506, 0.889], ["O", 0.7675, 0.8229, 0.8925], ["O", 0.8541, 0.6055, 0.8446], ["O", 0.3906, 0.5472, 0.8517], ["Hf", 0.6795, 0.0356, 0.7597], ["O", 0.5132, 0.9932, 0.9598], ["O", 0.7929, 0.6384, 0.954], ["O", 0.2868, 0.748, 0.7699], ["O", 0.8395, 0.6761, 0.6609], ["O", 0.3169, 0.768, 0.9057], ["O", 0.4768, 0.6461, 0.9134], ["O", 0.3754, 0.9391, 0.8164], ["Hf", 0.4885, 0.5024, 0.7608], ["O", 0.0169, 0.5097, 0.6603], ["O", 0.9983, 0.8232, 0.9037], ["O", 0.3426, 0.5222, 0.7893], ["O", 0.8344, 0.1668, 0.6593], ["N", 0.1641, 0.3019, 0.9586], ["O", 0.0077, 0.4738, 0.9559], ["Hf", 0.1815, 0.773, 0.8089], ["O", 0.6297, 0.6817, 0.7836], ["La", 0.1718, 0.159, 0.7436], ["Hf", 0.234, 0.5479, 0.7565], ["Hf", 0.449, 0.2698, 0.8815], ["O", 0.0227, 0.7054, 0.7132], ["O", 0.417, 0.3065, 0.7458], ["O", 0.7659, 0.0997, 0.7142], ["La", 0.8798, 0.5408, 0.7505], ["N", 0.1158, 0.3763, 0.8341], ["O", 0.4982, 0.4957, 0.9636], ["O", 0.6782, 0.9778, 0.7992], ["La", 0.798, 0.3938, 0.8681], ["O", 0.5648, 0.8425, 0.8596], ["O", 0.5178, 0.0186, 0.6602], ["Hf", 0.1494, 0.6533, 0.6863], ["N", 0.1663, 0.8351, 0.6624], ["O", 0.3359, 0.8279, 0.7092], ["O", 0.8341, 0.2402, 0.766], ["Hf", 0.3467, 0.0135, 0.6809], ["O", 0.0344, 0.1959, 0.7072], ["Hf", 0.7886, 0.8008, 0.7539], ["Hf", 0.288, 0.3592, 0.8223], ["O", 0.9403, 0.9704, 0.8407], ["N", 0.6316, 0.3074, 0.9613], ["O", 0.9748, 0.9621, 0.9611], ["O", 0.0324, 0.5451, 0.8814], ["O", 0.5142, 0.1575, 0.7058], ["O", 0.0025, 0.9969, 0.6602], ["Hf", 0.3299, 0.4705, 0.9379], ["N", 0.3788, 0.5462, 0.7303], ["O", 0.8104, 0.3558, 0.7124], ["O", 0.3036, 0.259, 0.8557], ["O", 0.6968, 0.8703, 0.6628], ["O", 0.8236, 0.2505, 0.8337], ["Hf", 0.0011, 0.2825, 0.9313], ["O", 0.2289, 0.003, 0.7172], ["O", 0.5062, 0.048, 0.7603], ["O", 0.3357, 0.0761, 0.8961], ["Hf", 0.8665, 0.0271, 0.6853], ["O", 0.0457, 0.5463, 0.791], ["La", 0.5384, 0.3907, 0.6949], ["O", 0.8275, 0.1796, 0.9597], ["Hf", 0.3144, 0.9187, 0.7465], ["O", 0.3364, 0.6511, 0.9597], ["O", 0.1767, 0.8742, 0.9584], ["O", 0.1785, 0.4322, 0.9068], ["Hf", 0.9116, 0.7953, 0.8629], ["O", 0.6381, 0.8537, 0.7406], ["Hf", 0.612, 0.4444, 0.9364], ["La", 0.8033, 0.0519, 0.8698], ["O", 0.9832, 0.1116, 0.9101], ["O", 0.7285, 0.4221, 0.7906], ["Hf", 0.1911, 0.5258, 0.8658], ["O", 0.3919, 0.3321, 0.9206], ["O", 0.2541, 0.6984, 0.8399], ["O", 0.1859, 0.9323, 0.777], ["O", 0.1935, 0.171, 0.7978], ["Hf", 0.9873, 0.818, 0.6839], ["Hf", 0.6656, 0.1702, 0.9347], ["Hf", 0.6877, 0.1971, 0.6844], ["O", 0.4991, 0.526, 0.6631], ["Hf", 0.7289, 0.5905, 0.8097], ["O", 0.09, 0.5103, 0.7228], ["Hf", 0.5708, 0.6599, 0.875], ["La", 0.1699, 0.075, 0.9284], ["N", 0.6651, 0.8313, 0.9557], ["O", 0.0889, 0.8529, 0.8348], ["O", 0.3468, 0.1754, 0.6614], ["O", 0.7034, 0.7119, 0.8404], ["O", 0.8827, 0.8831, 0.7122], ["O", 0.314, 0.6633, 0.6619]]}, "definitions": "The barrier for holes is the channel's valence edge less the insulator's, and that for electrons is the insulator's conduction edge less the channel's. By our own rule, the glass's valence edge passes over one filled level for every 20 anions, which in oxides usually puts it 0.2 to 0.7 eV under the highest, and with nitrogen can put it further. Its conduction edge passes over up to as many empty levels that are spread over fewer than ten atoms.", "run_times": ["r²SCAN and HSE06 on the channel's crystal (4 atoms): 11 s on 16 vCPUs (Intel Xeon).", "melt, quench and vibrations of the glass with PET-MAD, 6 runs (94 atoms): 1,290 to 2,328 s each on 4 vCPUs (AMD EPYC, Intel Xeon).", "r²SCAN relaxation of the glass in the DFT code, 6 runs (94 atoms): 141 to 1,200 s each on 16 vCPUs (AMD EPYC, Intel Xeon).", "levels of the glass in the DFT code, once with HSE06 and twice with dielectric-dependent PBE0, 6 runs (94 atoms): 397 to 1,052 s each on 16 vCPUs (AMD EPYC, Intel Xeon).", "melt and quench of the insulator on the channel with PET-MAD, 10 runs (279 atoms): 992 to 2,519 s each on 16 vCPUs (AMD EPYC, Intel Xeon).", "r²SCAN relaxation of the stack in the DFT code, 10 runs (369 atoms): 475 to 1,015 s each on 16 vCPUs (AMD EPYC, Intel Xeon)."]}